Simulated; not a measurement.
{"formula": "LaZnGeBr", "space_group": "R-3m", "property": "electric field gradients and quadrupole couplings", "method": {"name": "r²SCAN+rVV10", "program": "dft", "known_error": "In our tests on 74 crystals, 83 quadrupole couplings of various elements lay typically 10% from the measured ones, and within 25% four times in five, though small ones can be far off."}, "notes": ["The gradients are for atoms at rest. Vzz is the tensor's principal value of largest size. A coupling is the size of eQVzz/h, for the isotope's tabulated quadrupole moment Q (Stone, IAEA, INDC(NDS)-0833, 2021)."], "caution": "The crystal's structure or ground state is in some doubt; see the notes after the results.", "structure": {"cell": {"a": 4.293, "c": 40.071}, "sites": [["La", "6c", 0, 0, 0.0828], ["Zn", "6c", 0, 0, 0.3091], ["Ge", "6c", 0, 0, 0.3741], ["Br", "6c", 0, 0, 0.2044]], "relaxed_in": "r²SCAN+rVV10", "starting_structure": "a calculated one from the Alexandria database"}, "values": {"sites": {"La": {"Vzz_1e21_V_per_m2": 3.29, "asymmetry": 0.0, "isotope": "139La", "quadrupole_coupling_size_MHz": 16.4, "highest_NQR_line_MHz": 3.51}, "Zn": {"Vzz_1e21_V_per_m2": 0.9, "asymmetry": 0.0, "isotope": "67Zn", "quadrupole_coupling_size_MHz": 2.65, "highest_NQR_line_MHz": 0.796}, "Ge": {"Vzz_1e21_V_per_m2": -0.096, "asymmetry": 0.0, "isotope": "73Ge", "quadrupole_coupling_size_MHz": 0.454, "highest_NQR_line_MHz": 0.076}, "Br": {"Vzz_1e21_V_per_m2": -1.32, "asymmetry": 0.0, "Vzz_axis": "along c", "isotope": "79Br", "quadrupole_coupling_size_MHz": 9.87, "highest_NQR_line_MHz": 4.94}}}, "ground_state": {"method": "r²SCAN+rVV10", "program": "dft", "energy_above_hull_meV_per_atom": 53, "magnetic_order": "none"}, "notes_on_the_results": {"notes": ["By Löwdin's projections, Br's p orbital along the axis of Vzz holds 1.80 electrons, and the two across it 1.79 each on average. These counts move charge from anions to cations, so they compare only between sites with like neighbours, and to about 0.03 electron. In our tests an imbalance of under 0.2 electron followed the gradient poorly.", "The remaining notes are on the crystal's structure and ground state.", "At its size, the gap in r²SCAN+rVV10 is typically 20 to 40% too narrow, by our tests, and can be under half the real one."]}, "run_times": {"this_property": ["r²SCAN+rVV10 single point with electric field gradients (8 atoms, 196 k-points): 25 s on 4 vCPUs (Intel Xeon).", "r²SCAN+rVV10 single point (8 atoms, 196 k-points): 27 s on 4 vCPUs (Intel Xeon).", "Together these used 3.5 vCPU-minutes."]}}